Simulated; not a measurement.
{"formula": "FeRuRh2", "space_group": "I4/mmm", "property": "Bader charges", "method": {"name": "r²SCAN, with Bader's analysis of the density", "program": "our DFT code", "known_error": "In our tests on over 100 crystals, our DFT code's and VASP's mean charges of an element differed by 0.01 e in the median, and by about 0.3 e at most, in perchlorates, where our DFT code's match a calculation with all the electrons."}, "notes": ["A Bader charge is not an oxidation state: in a salt it's usually smaller, and in an alloy it also counts how the atoms share the space.", "Our own script averages the atoms' charges, and gives any maximum of the density on a bond between two like atoms of a non-metal or metalloid to those atoms.", "Electrons between the atoms, as in an electride, count as an atom's unless the density has a maximum there.", "The remaining notes are on the crystal's structure and ground state.", "r²SCAN puts the magnetic metals Cr, Fe and Co too low in energy beside many of their compounds, so one that has been made can seem unstable, most of all where that element is among its competing phases.", "r²SCAN can give a metal moments that are too large, or that the real one lacks, and can choose the wrong order."], "caution": "The crystal's structure or ground state is in some doubt; see the notes after the results.", "structure": {"cell": {"a": 3.751, "c": 7.601}, "sites": [["Fe", "2a", 0, 0, 0], ["Ru", "2b", 0, 0, 0.5], ["Rh", "4d", 0, 0.5, 0.25]], "relaxed_in": "r²SCAN", "starting_structure": "a calculated one from the Alexandria database"}, "values": {"mean_charges_e": {"Fe": 0.68, "Ru": -0.03, "Rh": -0.32}, "mean_basin_volumes_Å3": {"Fe": 9.9, "Ru": 14.4, "Rh": 14.6}}, "ground_state": {"method": "r²SCAN", "program": "our DFT code", "energy_above_hull_meV_per_atom": 105, "magnetic_order": "antiferromagnetic"}, "notes_on_the_results": {"notes": ["The remaining notes are on the crystal's structure and ground state.", "A non-collinear magnetic order, of which none was calculated, is likely to be lower.", "In its magnetic order, a distortion strains the crystal by up to 0.4% and shifts atoms by up to 0.01 Å, which is averaged out in the structure that is given."]}, "run_times": {"this_property": ["Our DFT code, r²SCAN single point with Bader charges (8 atoms, 882 k-points, spin-polarised): 41 s on 16 vCPUs (AMD EPYC)."]}}